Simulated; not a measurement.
{"formula": "CdGaSbS", "space_group": "R3m", "property": "barrier to an ion's migration", "of": {"ion": "Cd", "charge": 2, "mechanism": "interstitial", "path": "the easiest"}, "method": {"name": "HSE06 in a supercell, on paths from nudged elastic bands in the learned potential PET-MAD", "program": "The DFT code, with UPET 0.3.1 and ASE 3.30 for the paths", "known_error": "In our tests on 21 barriers of charged defects in insulators, nearly all of them vacancies, HSE06 missed the measured one by 0.16 eV on average and was too low in 17, where r²SCAN missed by 0.13 eV."}, "notes": ["The barrier is the least energy, above the lowest form of one isolated interstitial, at which the hops that were found join into an endless path. The energy to make the interstitial, its binding to other defects, and zero-point motion are left out.", "The potential's own figures, the hops' lengths and the size corrections come from structures that the learned potential PET-MAD relaxed and DFT didn't. The potential was trained on r²SCAN, and has no notion of charge.", "Each energy has its own size correction, for the strain between the defect and its periodic copies, which the potential finds in a cell of 256 atoms.", "HSE06 samples the supercell's whole zone with a mesh of 4 k-points.", "The search follows a limited number of forms and hops, and can miss a lower path.", "Fixed settings of the search for hops, unless a run says otherwise: BFGS relaxes the defect's forms to 0.015 eV/Å or for 150 steps, whichever comes first. Each hop is first relaxed halfway along, in up to 5 of the roomiest ways past the atoms in between. Only hops that may bear on a barrier, and a few more, get a band, by one of those ways. Another way gets one only if its middle lies below that band's top, so a lower way can be missed. A band starts with 5 to 9 images between its ends, and has springs of 1 eV/Å² and the improved tangent. FIRE moves it to 0.3 eV/Å or for 25 steps, and then, with its top image climbing and looser limits for the others, to 0.04 eV/Å or for 80 steps. A band that passes a resting place is split there. A top image that hasn't settled is then moved on its own, by BFGS. A hop is given up if its ends relax to other places, if over 0.12 eV/Å is left on its top image, or if an atom jumps over 2.2 Å between images. In a larger cell BFGS relaxes each form and saddle to 0.01 eV/Å or for 110 steps, with a saddle kept from moving along its unstable mode, or along its band if none is found. It counts as lost there if its fastest atom's distance to one of its 4 nearest neighbours changes by over 0.3 Å. Any band still running 120 minutes into the search is stopped, and so is any relaxation at 180 minutes.", "Fixed settings of the denser bands in PET-MAD: up to 12 hops that still have no saddle, and may decide the easiest path or the barrier that was asked for, get such bands from two starts, and keep the lower. Those have 7 to 35 images between their ends, whatever number the run has set, and springs of 5 eV/Å². FIRE moves them whole for up to 250 steps, and only then do their top images climb, by BFGS. They are given up 220 minutes into the search, and in this potential the search's other two limits on time are 180 minutes longer than usual.", "Fixed settings of DFT's correction of a hop: it takes up to 10 quasi-Newton steps, which start from the potential's force constants and move no atom over 0.2 Å. They end once the next is predicted to change the energy by under 0.02 eV, or 0.06 after the last that is allowed, and that change is added. A saddle whose first forces reach 0.15 eV/Å (rms) is also tested by a step off it, if any step is left. HSE06 takes its own such steps after the semilocal functional's, from that one's geometry and force constants wherever it has settled the cell.", "The values leave out spin–orbit coupling.", "The remaining notes are on the crystal's structure and ground state.", "Without spin–orbit coupling, a narrow gap in r²SCAN+rVV10 of a compound of Sb, Te, Hg or Tl can be too wide as well as too narrow.", "With spin–orbit coupling a gap in r²SCAN+rVV10 is usually too narrow, so it needn't be nearer the real one than the gap without."], "values": {"barrier_eV": 0.31, "path_crosses_the_crystal": "in the ab plane", "hops_calculated_in_DFT": [{"between": "form A and form B", "length_Å": 2.46, "saddle_above_the_lowest_form_eV": 0.31}], "energy_above_the_lowest_form_eV": {"form A": 0.0, "form B": 0.26}, "neighbours_of_the_moving_ion": {"at_the_limiting_saddle": "1 S at 2.55 Å and 2 Sb at 2.86 to 2.91 Å", "nearest_other_atom_there": "Cd at 2.87 Å", "nearest_S_there_had_they_not_moved": "2.49 Å"}, "size_correction_in_the_barrier_eV": -0.02, "by_the_learned_potential_alone": {"barrier_eV": 0.3, "energies_along_the_limiting_hop_without_size_correction_eV": [0.0, 0.09, 0.22, 0.32, 0.26, 0.17, 0.09], "limiting_hop_bows_by_Å": 0.3}}, "structure": {"cell": {"a": 4.239, "c": 20.65}, "sites": [["Cd", "3a", 0, 0, 0], ["Ga", "3a", 0, 0, 0.489], ["Sb", "3a", 0, 0, 0.8655], ["S", "3a", 0, 0, 0.3762]], "relaxed_in": "r²SCAN+rVV10", "starting_structure": "a calculated one, made by putting other elements into a structure from the Materials Project or the Crystallography Open Database and relaxing it with the learned potential PET-OMat"}, "ground_state": {"method": "r²SCAN+rVV10", "program": "dft", "energy_above_hull_meV_per_atom": 14, "magnetic_order": "none"}, "notes_on_the_results": {"notes": ["The supercell has 64 atoms and repeats every 12.0 Å, with the crystal's lattice held. The interstitial is made by adding Cd²⁺, against a uniform background charge, so no polaron goes with it. The lattice is r²SCAN+rVV10's, and HSE06's own could give another barrier. Nothing is added to HSE06 for the dispersion forces that the ground state's method has. The potential has no notion of charge, so its own energies may be those of another charge.", "As the potential relaxes it, without DFT, the interstitial can rest in several forms. Form A is at (0.67, 0.33, 0.59), with 1 S at 2.62 Å, 3 Sb at 2.84 Å and 3 Cd at 3.02 Å. Form B, which is 0.13 eV higher, is at (0.33, 0.67, 0.27), with 1 Ga at 2.76 Å, 3 Sb at 2.98 Å, 3 S at 3.32 Å and 3 Cd at 2.82 Å. Form C, which is 0.38 eV higher, is at (0.33, 0.67, 0.40), with 3 S at 2.54 Å, 1 Sb at 2.82 Å, 3 Ga at 3.14 Å and 3 Cd at 3.12 Å. Form D, which is 0.60 eV higher, is at (0.59, 0.17, 0.42), with 2 S at 2.78 to 2.82 Å, 3 Ga at 2.86 to 3.33 Å, 1 Sb at 2.95 Å and 1 Cd at 2.59 Å.", "For comparison, r²SCAN+rVV10 by the DFT code puts the limiting saddle 0.28 eV above the same form of the interstitial, with the same correction for the cell's size, where HSE06 has 0.31.", "On the interstitial as r²SCAN+rVV10 had relaxed it, HSE06 found forces of 0.03 eV/Å (rms), for which the change from relaxing, under 0.02 eV, was only estimated. On the saddle as r²SCAN+rVV10 had relaxed it, HSE06 found forces of 0.05 eV/Å (rms), and took 1 step, which moved atoms by up to 0.20 Å.", "Of 35 candidate hops, the potential has a finished band for 25. The search dropped 1 of the 35 beforehand, for lying over about 5 eV halfway or for sliding to another resting place. With no correction for the cell's size, it has the limiting hop's top at 0.32 eV. The lowest hops that this calculation left to the potential are one from form A to form A, in which 2 atoms move together, by 2.91 and 2.90 Å, with its top at 0.39 eV; one from form A to form B, in which 2 atoms move together, by 2.90 and 2.74 Å, at 0.39 eV; one from form B to form B, in which 2 atoms move together, by 2.74 and 2.74 Å, at 0.39 eV. Those with no finished band include one from form D to form D, of 1.04 Å in the ab plane, whose roughly relaxed middle lies at 0.60 eV.", "In the supercell the potential has 0.32 eV for the saddle that limits its own easiest path, and on the same structures, with no atom moved, a second potential, PET-OMat, has 0.37 eV."]}, "run_times": {"this_property": ["HSE06 single point (4 atoms, 108 k-points): 12 s on 16 vCPUs (AMD EPYC).", "HSE06 single point, 4 runs (65 atoms, 4 k-points, charged cell): 79 s to 3.2 min each on 32 vCPUs (Intel Xeon), summing to 8.4 min.", "The learned potential PET-MAD, relaxations and nudged elastic bands for an interstitial's hops, then single points of the smaller cell in PET-OMat (65 atoms, at least 25 paths, minima and saddles relaxed again with 257 atoms): 45 min on 16 vCPUs (Intel Xeon).", "The learned potential PET-MAD, finite-difference Hessian to precondition DFT's steps, 3 runs (65 atoms): 64 to 67 s each on 4 vCPUs (AMD EPYC), summing to 3.3 min.", "r²SCAN+rVV10 single point, 6 runs (65 atoms, 4 k-points, charged cell): 9 to 43 s each on 16 vCPUs, summing to 2.2 min.", "Together these used 17 vCPU-hours."]}}